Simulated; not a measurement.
{"material": "V₃Rh on AlGaAs₂(001)", "family": "metallic compounds on III–V and II–VI semiconductors", "design": {"semiconductor": "AlGaAs2", "face": "(001)", "contact": "V3Rh"}, "name": "V₃Rh on AlGaAs₂(001)", "semiconductor": "AlGaAs2", "semiconductor_face": "(001)", "contact": "V3Rh", "contact_structure": "relaxed from COD 1538188", "contact_space_group": "Pm-3n", "spin": "none, so any magnetic order is left out", "terminating_element": null, "segregated_element": null, "method": "Periodic cells of alternating semiconductor and contact, each with two interfaces and its own orientation of the contact, which takes the strain. The learned potential PET-MAD chose each cell's endings and arrangement. Our DFT code then relaxed all but the semiconductor's middle in r²SCAN (PAW, 480 eV). A barrier joins r²SCAN's Fermi level to the bulk's HSE06 band edges through the electrostatic potential in that middle, with spin–orbit coupling in the valence edge. It and the interface energy are means of the cell's two interfaces. The interface energy is against the bulk semiconductor and the strained contact, whose strain energy is the learned potential's, at the chemical potentials given, which are in the middle of any range that is left free, and against the pure element for any added atoms. That with no reservoir has each cell at the potentials that favour it least, of those that the two crystals allow with the difference between the two mixed elements held as given. A relaxation has settled once its forces are under 0.12 eV/Å and the next step promises under 0.03 eV, or once they are under 0.35 eV/Å and two steps have gained under 0.03 eV.", "check_against_measurements": {"summary": "This method failed its comparison with measurements on such contacts. Against 47 published barriers of cleanly laid contacts on III–V crystals, nearly all pure metals and two on an antimony-covered face, it was 0.30 eV off (root mean square), and 0.19 eV too low on average. The difference between two contacts on one crystal was 0.22 eV off, which is worse than the 0.17 eV of predicting none, though the difference between two semiconductors under one metal did beat that. These compounds, the ordered alloys and interface energies are unchecked. So these values are this method's, and aren't known to be a real contact's.", "properties": {}}, "notes": ["with one cell, the barrier is that of the arrangement found, and another search could give a different one", "arsenic's chemical potential is against its layers as r²SCAN relaxed them, which lie much further apart than in grey arsenic", "every interface is clean and at 0 K; the search lets the outer 3 to 4 Å of each crystal mix, which for a reactive metal can take up most or all of the contact, as that may be only 11 Å thick", "the search is short and can miss the lowest arrangement, and the barriers have no image lowering or band bending", "the k-mesh is shifted to leave out the zone's centre, so states at a band's very edge aren't sampled; a negative barrier means that the Fermi level lies in the band, and its size is rough", "VASP supplied the band edges' small steps from the k-mesh to the true extrema, and the spin–orbit shift", "the two mixed elements' chemical potentials differ as the energies of formation of AlAs and GaAs do, or as nearly as the contact allows", "AlGaAs₂ is an ordered crystal, which stands for the alloy with equal parts", "a parent compound's calculated gap is 0.2 to 0.4 eV too narrow, so this crystal's is probably narrower than the real alloy's"], "caution": "Some of these results are doubtful; see the notes after them.", "electron_barrier_eV": 1.03, "hole_barrier_eV": 0.7, "hse06_band_gap_eV": 1.74, "interface_energy_J_per_m2": 0.79, "interface_energy_with_no_reservoir_J_per_m2": 1.43, "values_are": "means over the cells", "cells_without_a_result": 0, "barrier_standard_error_eV": 0.14, "barrier_standard_error_is": "from the 0.14 eV by which such a contact's cells usually scatter", "chemical_potentials_against_the_elements_eV": {"Al": -0.79, "Ga": -0.45, "As": -0.45, "V": -0.24, "Rh": -0.73}, "cells": [{"contact_face": "(110)", "contact_strains_percent": [3.6, -2.3], "area_angstrom2": 96.7, "formula": "Al23As54Ga24Rh18V73", "electron_barrier_eV": 1.03, "hole_barrier_eV": 0.7, "interface_energy_J_per_m2": 0.79, "rough_electron_barriers_at_the_semiconductors_upper_and_lower_faces_from_the_field_in_its_middle_eV": [1.1, 0.96], "k_mesh": [4, 2, 1], "largest_force_eV_per_angstrom": 0.113, "relaxation_settled": true, "thickest_mixed_layer_angstrom": 1.0, "contact_atoms": 91, "contact_atoms_over_3.6_angstrom_from_the_semiconductors": 54, "structure_from_the_learned_potential": {"lattice_angstrom": [[8.029, 0.0, 0.0], [0.0, 12.044, 0.0], [-0.056, -1.941, 36.325]], "species": ["Rh", "Rh", "Rh", "Rh", "Rh", "Rh", "V", "V", "V", "V", "V", "V", "V", "V", "V", "V", "V", "V", "V", "V", "V", "V", "V", "V", "As", "As", "As", "As", "As", "As", "V", "Al", "Al", "Al", "Al", "Al", "As", "As", "As", "As", "As", "As", "Ga", "Ga", "Ga", "Ga", "Ga", "Ga", "As", "As", "As", "As", "As", "As", "Al", "Al", "Al", "Al", "Al", "Al", "As", "As", "As", "As", "As", "As", "Ga", "Ga", "Ga", "Ga", "Ga", "Ga", "As", "As", "As", "As", "As", "As", "Al", "Al", "Al", "Al", "Al", "Al", "As", "As", "As", "As", "As", "As", "Ga", "Ga", "Ga", "Ga", "Ga", "Ga", "As", "As", "As", "As", "As", "As", "Al", "Al", "Al", "Al", "Al", "Al", "As", "As", "As", "As", "As", "As", "Ga", "Ga", "Ga", "Ga", "Ga", "Ga", "As", "As", "As", "As", "As", "As", "V", "V", "V", "V", "V", "V", "V", "V", "V", "V", "V", "V", "V", "V", "V", "V", "V", "V", "Rh", "Rh", "Rh", "Rh", "Rh", "Rh", "V", "V", "V", "V", "V", "V", "V", "V", "V", "V", "V", "V", "V", "V", "V", "V", "V", "V", "Rh", "Rh", "Rh", "Rh", "Rh", "Rh", "V", "V", "V", "V", "V", "V", "V", "V", "V", "V", "V", "V", "V", "V", "V", "V", "V", "V"], "cartesian_positions_angstrom": [[5.39, 5.969, -14.68], [6.768, 9.987, -14.646], [0.056, 1.964, -14.604], [4.083, 1.948, -14.596], [1.404, 5.975, -14.621], [2.731, 9.998, -14.608], [7.439, 7.473, -13.844], [7.409, 4.449, -13.809], [4.729, 8.483, -13.807], [4.724, 11.474, -13.748], [2.128, 0.486, -13.733], [2.022, 3.453, -13.728], [7.471, 11.993, -13.004], [4.692, 3.961, -13.007], [3.379, 5.991, -12.951], [2.078, 8.009, -12.911], [0.76, 9.976, -12.932], [6.08, 1.959, -12.869], [6.051, 6.43, -12.244], [6.134, 9.468, -12.166], [0.682, 2.47, -12.079], [0.723, 5.507, -12.079], [3.459, 1.508, -12.036], [3.438, 10.459, -12.041], [8.035, 7.885, -11.416], [1.429, 11.99, -11.391], [6.682, 4.093, -11.402], [4.161, 7.911, -11.406], [5.503, 11.882, -11.39], [2.698, 4.088, -11.349], [2.156, 6.603, -10.464], [1.768, 9.451, -10.097], [6.045, 1.988, -10.099], [2.018, 2.001, -9.777], [6.159, 6.085, -9.668], [5.856, 9.921, -9.668], [3.938, 6.032, -8.608], [0.315, 6.068, -8.59], [4.098, 2.017, -8.53], [7.976, 2.008, -8.513], [3.744, 10.013, -8.512], [7.978, 10.014, -8.468], [0.054, 4.099, -7.133], [4.019, 4.098, -7.109], [3.986, 7.968, -7.094], [3.986, 12.022, -7.11], [0.012, 7.993, -7.06], [0.005, 12.02, -7.07], [6.003, -0.007, -5.686], [6.053, 4.03, -5.709], [6.007, 8.024, -5.679], [2.008, 0.015, -5.66], [2.026, 4.002, -5.668], [2.01, 8.026, -5.639], [6.022, 10.037, -4.256], [6.022, 2.007, -4.256], [6.022, 6.022, -4.256], [2.007, 10.037, -4.256], [2.007, 2.007, -4.256], [2.007, 6.022, -4.256], [0.0, 10.037, -2.844], [0.0, 2.007, -2.844], [0.0, 6.022, -2.844], [4.015, 10.037, -2.844], [4.015, 2.007, -2.844], [4.015, 6.022, -2.844], [0.0, 0.0, -1.422], [8.029, 4.015, -1.422], [8.029, 8.029, -1.422], [4.015, 12.044, -1.422], [4.015, 4.015, -1.422], [4.015, 8.029, -1.422], [6.022, 0.0, 0.0], [6.022, 4.015, 0.0], [6.022, 8.029, 0.0], [2.007, 0.0, 0.0], [2.007, 4.015, 0.0], [2.007, 8.029, 0.0], [6.022, 10.037, 1.411], [6.022, 2.007, 1.411], [6.022, 6.022, 1.411], [2.007, 10.037, 1.411], [2.007, 2.007, 1.411], [2.007, 6.022, 1.411], [0.0, 10.037, 2.822], [0.0, 2.007, 2.822], [0.0, 6.022, 2.822], [4.015, 10.037, 2.822], [4.015, 2.007, 2.822], [4.015, 6.022, 2.822], [0.0, 0.0, 4.245], [8.029, 4.015, 4.245], [8.029, 8.029, 4.245], [4.015, 12.044, 4.245], [4.015, 4.015, 4.245], [4.015, 8.029, 4.245], [6.022, -0.003, 5.739], [6.035, 4.021, 5.676], [6.011, 8.019, 5.676], [2.008, -0.005, 5.65], [2.006, 3.986, 5.645], [2.009, 8.047, 5.647], [2.002, 6.015, 6.993], [2.015, 1.978, 7.063], [2.002, 10.055, 7.066], [6.026, 6.02, 7.104], [6.075, 2.053, 7.135], [5.969, 9.986, 7.137], [3.972, 6.042, 8.447], [4.011, 2.064, 8.481], [8.033, 9.955, 8.481], [0.041, 5.968, 8.46], [0.077, 1.977, 8.591], [3.939, 10.042, 8.596], [3.455, 4.076, 9.883], [0.567, 7.942, 9.884], [3.317, 7.967, 9.884], [0.691, 4.036, 9.91], [7.893, 11.936, 9.971], [4.161, 0.087, 9.979], [6.595, 2.012, 11.885], [5.466, 10.05, 11.888], [1.336, 10.167, 11.897], [0.023, 6.03, 11.886], [4.008, 6.04, 11.888], [2.703, 1.893, 11.898], [2.017, 4.372, 12.225], [2.014, 7.688, 12.227], [7.378, 11.658, 12.451], [4.683, 0.404, 12.455], [4.653, 3.564, 12.474], [7.406, 8.509, 12.478], [7.378, 4.0, 13.298], [4.687, 8.066, 13.307], [0.658, 2.019, 13.366], [3.374, 10.049, 13.372], [6.03, 6.034, 13.362], [2.015, 0.01, 13.45], [3.387, 2.546, 14.204], [0.646, 9.525, 14.207], [0.741, 6.56, 14.196], [3.294, 5.512, 14.201], [6.058, 10.569, 14.258], [6.005, 1.503, 14.258], [1.328, 4.017, 14.955], [2.704, 8.055, 14.96], [6.69, 8.03, 14.993], [5.375, 4.04, 14.992], [4.017, 0.008, 15.043], [0.015, 0.019, 15.044], [4.699, 9.554, 15.854], [7.381, 5.546, 15.835], [2.022, 1.543, 15.869], [4.683, 6.529, 15.84], [7.364, 2.52, 15.853], [2.01, 10.532, 15.876], [2.014, 6.038, 16.67], [4.69, 2.029, 16.7], [7.368, 10.042, 16.703], [3.351, 4.033, 16.68], [6.028, 0.014, 16.724], [0.68, 8.043, 16.685], [3.346, 8.536, 17.508], [6.031, 4.532, 17.51], [0.67, 0.505, 17.55], [6.031, 7.547, 17.518], [0.688, 3.542, 17.506], [3.357, 11.566, 17.55], [4.019, 6.041, 18.35], [6.702, 2.03, 18.366], [1.35, 10.054, 18.374], [0.013, 6.041, 18.352], [2.679, 2.02, 18.366], [5.357, 10.046, 18.372], [2.019, 7.554, 19.182], [4.684, 3.537, 19.17], [7.371, 11.564, 19.202], [2.014, 4.528, 19.181], [4.691, 0.513, 19.213], [7.373, 8.543, 19.193], [7.369, 4.03, 20.016], [2.013, 0.018, 20.057], [4.687, 8.05, 20.032], [0.674, 2.03, 20.04], [3.357, 10.05, 20.044], [6.027, 6.041, 20.019], [0.689, 6.538, 20.87], [3.335, 2.507, 20.87], [6.032, 10.556, 20.885], [3.342, 5.554, 20.868], [6.021, 1.515, 20.874], [0.692, 9.568, 20.882]]}, "structure_relaxed_in_r2scan": {"lattice_angstrom": [[8.029, 0.0, 0.0], [0.0, 12.044, 0.0], [-0.054, -1.929, 36.342]], "species": ["Rh", "Rh", "Rh", "Rh", "Rh", "Rh", "V", "V", "V", "V", "V", "V", "V", "V", "V", "V", "V", "V", "V", "V", "V", "V", "V", "V", "As", "As", "As", "As", "As", "As", "V", "Al", "Al", "Al", "Al", "Al", "As", "As", "As", "As", "As", "As", "Ga", "Ga", "Ga", "Ga", "Ga", "Ga", "As", "As", "As", "As", "As", "As", "Al", "Al", "Al", "Al", "Al", "Al", "As", "As", "As", "As", "As", "As", "Ga", "Ga", "Ga", "Ga", "Ga", "Ga", "As", "As", "As", "As", "As", "As", "Al", "Al", "Al", "Al", "Al", "Al", "As", "As", "As", "As", "As", "As", "Ga", "Ga", "Ga", "Ga", "Ga", "Ga", "As", "As", "As", "As", "As", "As", "Al", "Al", "Al", "Al", "Al", "Al", "As", "As", "As", "As", "As", "As", "Ga", "Ga", "Ga", "Ga", "Ga", "Ga", "As", "As", "As", "As", "As", "As", "V", "V", "V", "V", "V", "V", "V", "V", "V", "V", "V", "V", "V", "V", "V", "V", "V", "V", "Rh", "Rh", "Rh", "Rh", "Rh", "Rh", "V", "V", "V", "V", "V", "V", "V", "V", "V", "V", "V", "V", "V", "V", "V", "V", "V", "V", "Rh", "Rh", "Rh", "Rh", "Rh", "Rh", "V", "V", "V", "V", "V", "V", "V", "V", "V", "V", "V", "V", "V", "V", "V", "V", "V", "V"], "cartesian_positions_angstrom": [[5.416, 5.954, -14.696], [6.745, 9.974, -14.646], [0.082, 1.952, -14.625], [4.058, 1.93, -14.627], [1.381, 5.945, -14.643], [2.754, 10.003, -14.639], [7.446, 7.478, -13.869], [7.392, 4.433, -13.818], [4.712, 8.451, -13.815], [4.727, 11.453, -13.748], [2.114, 0.464, -13.758], [2.034, 3.44, -13.746], [7.471, 11.973, -13.021], [4.681, 3.951, -13.02], [3.378, 5.98, -12.979], [2.08, 7.988, -12.965], [0.773, 9.956, -12.95], [6.076, 1.938, -12.901], [6.062, 6.435, -12.282], [6.102, 9.438, -12.174], [0.688, 2.434, -12.106], [0.728, 5.501, -12.11], [3.436, 1.544, -12.082], [3.434, 10.395, -12.044], [8.051, 7.894, -11.426], [1.461, 11.962, -11.386], [6.692, 4.082, -11.404], [4.136, 7.864, -11.407], [5.484, 11.908, -11.387], [2.674, 4.079, -11.36], [2.13, 6.657, -10.438], [1.791, 9.387, -10.068], [6.034, 2.004, -10.109], [2.013, 1.985, -9.747], [6.12, 6.048, -9.692], [5.923, 10.007, -9.676], [3.928, 6.029, -8.584], [0.269, 6.082, -8.589], [4.1, 2.028, -8.522], [7.959, 2.016, -8.511], [3.8, 10.024, -8.518], [8.024, 10.037, -8.451], [0.035, 4.11, -7.128], [4.006, 4.095, -7.098], [3.99, 7.984, -7.098], [4.0, 12.024, -7.105], [0.001, 7.996, -7.06], [0.02, 12.042, -7.062], [6.014, -0.003, -5.68], [6.04, 4.028, -5.699], [6.004, 8.026, -5.67], [2.018, 0.018, -5.656], [2.012, 4.003, -5.667], [2.007, 8.029, -5.646], [6.022, 10.037, -4.256], [6.022, 2.007, -4.256], [6.022, 6.022, -4.256], [2.007, 10.037, -4.256], [2.007, 2.007, -4.256], [2.007, 6.022, -4.256], [0.0, 10.037, -2.844], [0.0, 2.007, -2.844], [0.0, 6.022, -2.844], [4.015, 10.037, -2.844], [4.015, 2.007, -2.844], [4.015, 6.022, -2.844], [0.0, 0.0, -1.422], [8.029, 4.015, -1.422], [8.029, 8.029, -1.422], [4.015, 12.044, -1.422], [4.015, 4.015, -1.422], [4.015, 8.029, -1.422], [6.022, 0.0, 0.0], [6.022, 4.015, 0.0], [6.022, 8.029, 0.0], [2.007, 0.0, 0.0], [2.007, 4.015, 0.0], [2.007, 8.029, 0.0], [6.022, 10.037, 1.411], [6.022, 2.007, 1.411], [6.022, 6.022, 1.411], [2.007, 10.037, 1.411], [2.007, 2.007, 1.411], [2.007, 6.022, 1.411], [0.0, 10.037, 2.822], [0.0, 2.007, 2.822], [0.0, 6.022, 2.822], [4.015, 10.037, 2.822], [4.015, 2.007, 2.822], [4.015, 6.022, 2.822], [0.0, 0.0, 4.245], [8.029, 4.015, 4.245], [8.029, 8.029, 4.245], [4.015, 12.044, 4.245], [4.015, 4.015, 4.245], [4.015, 8.029, 4.245], [6.023, -0.003, 5.724], [6.031, 4.021, 5.673], [6.014, 8.018, 5.673], [2.007, -0.004, 5.648], [2.005, 3.985, 5.639], [2.009, 8.052, 5.642], [2.002, 6.016, 6.995], [2.015, 1.981, 7.072], [2.002, 10.056, 7.075], [6.023, 6.019, 7.111], [6.076, 2.05, 7.133], [5.971, 9.988, 7.133], [3.965, 6.021, 8.455], [4.018, 2.053, 8.483], [8.028, 9.978, 8.488], [0.045, 6.003, 8.465], [0.073, 2.017, 8.597], [3.947, 10.018, 8.598], [3.518, 4.05, 9.936], [0.527, 7.98, 9.926], [3.25, 7.94, 9.865], [0.77, 4.085, 9.885], [7.862, 11.967, 9.97], [4.185, 0.068, 9.973], [6.582, 2.026, 11.859], [5.476, 10.04, 11.862], [1.332, 10.155, 11.89], [0.008, 6.015, 11.888], [4.023, 6.068, 11.882], [2.7, 1.911, 11.891], [1.996, 4.411, 12.272], [2.034, 7.662, 12.266], [7.399, 11.677, 12.456], [4.659, 0.39, 12.455], [4.676, 3.593, 12.465], [7.388, 8.488, 12.476], [7.363, 3.992, 13.333], [4.696, 8.08, 13.343], [0.646, 2.019, 13.349], [3.384, 10.052, 13.354], [6.028, 6.037, 13.374], [2.015, 0.012, 13.452], [3.36, 2.523, 14.199], [0.667, 9.55, 14.2], [0.728, 6.53, 14.167], [3.304, 5.545, 14.161], [6.041, 10.553, 14.238], [6.017, 1.522, 14.237], [1.354, 4.018, 14.976], [2.675, 8.057, 14.979], [6.729, 8.038, 15.009], [5.33, 4.035, 15.005], [4.042, 0.003, 15.042], [-0.014, 0.026, 15.041], [4.711, 9.531, 15.856], [7.37, 5.541, 15.832], [2.021, 1.526, 15.859], [4.688, 6.534, 15.834], [7.348, 2.542, 15.851], [2.01, 10.55, 15.868], [2.017, 6.039, 16.669], [4.689, 2.023, 16.7], [7.368, 10.05, 16.702], [3.351, 4.037, 16.672], [6.028, 0.011, 16.704], [0.679, 8.042, 16.677], [3.347, 8.536, 17.514], [6.025, 4.53, 17.52], [0.67, 0.509, 17.541], [6.035, 7.544, 17.528], [0.688, 3.54, 17.512], [3.352, 11.564, 17.542], [4.023, 6.042, 18.346], [6.701, 2.019, 18.364], [1.347, 10.05, 18.372], [0.008, 6.039, 18.342], [2.675, 2.024, 18.363], [5.356, 10.049, 18.369], [2.021, 7.552, 19.178], [4.687, 3.532, 19.174], [7.367, 11.558, 19.209], [2.007, 4.532, 19.168], [4.686, 0.505, 19.198], [7.366, 8.54, 19.191], [7.371, 4.035, 20.011], [2.013, 0.015, 20.052], [4.696, 8.049, 20.037], [0.674, 2.023, 20.041], [3.357, 10.049, 20.042], [6.029, 6.036, 20.033], [0.689, 6.55, 20.868], [3.338, 2.514, 20.879], [6.026, 10.572, 20.898], [3.343, 5.534, 20.856], [6.024, 1.504, 20.887], [0.683, 9.556, 20.892]]}}], "notes_on_the_results": {"notes": ["in cell 1 the two interfaces together are rich in the semiconductor's anions, as the search could choose among a face's endings and add atoms; a real contact with fewer to draw on could have another barrier", "the search could add or remove atoms at the chemical potentials given, as if from a reservoir, and the interface energy includes what that gained; had the two crystals been their only source, with pure elements left over or the alloy's proportions shifted, the same cells would give 1.43 J/m², or less if those elements reacted in turn", "along (001) this ordered alloy is a stack of pure planes, and the search tried only three of each face's four endings, so which parent compound's layer meets the contact, and a surplus of up to a plane, may come from that limit or from only a slight preference"]}, "run_times": ["structure search with the learned potential PET-MAD, 2 runs (175 to 192 atoms): 1,011 to 1,141 s each on 16 vCPUs (AMD EPYC).", "r²SCAN relaxation in our DFT code (192 atoms): 321 s on 16 vCPUs (AMD EPYC).", "r²SCAN single point in our DFT code (192 atoms): 872 s on 60 vCPUs (Intel Xeon)."]}